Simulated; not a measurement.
{"formula": "Hg2GeSiP4", "space_group": "I-4", "property": "surface energy and band edges", "of": {"face": "(1 0 3)", "terminations": ["half a plane of Ge, with P at 0.52 Å beneath it as cut", "half a plane of Ge, with P at 0.39 Å beneath it as cut"]}, "method": {"name": "r²SCAN on a slab", "program": "dft"}, "notes": ["The cut leaves half of one plane on each side, and a face that ends in a whole plane can have very different values.", "The cut breaks 5.2 Hg–P (2.55 Å), 3.5 Ge–P (2.34 Å) and 1.7 Si–P (2.26 Å) bonds per nm², for the two new faces together.", "The slab's two sides differ, so its energy and stress are their means, and any pair of numbers is in the order of the terminations.", "The slab is bare and stoichiometric. A learned potential (PET-OMat) chose its cut.", "The values leave out spin–orbit coupling."], "caution": "Some of these results are doubtful; see the notes after them.", "structure": {"cell": {"a": 5.691, "c": 10.748}, "sites": [["Hg", "2a", 0, 0, 0], ["Hg", "2c", 0, 0.5, 0.25], ["Ge", "2b", 0, 0, 0.5], ["Si", "2d", 0, 0.5, 0.75], ["P", "8g", 0.2124, 0.2562, 0.628]], "relaxed_in": "r²SCAN", "starting_structure": "a calculated one from the Open Quantum Materials Database", "slab": {"atoms": 96, "thickness_A": 18.2, "surface_cell": {"a": 10.48, "b": 11.38, "gamma": 74.2}}}, "values": {"mean_surface_energy_J_per_m2": null, "ionisation_energy_eV": null, "electron_affinity_eV": null}, "ground_state": {"method": "r²SCAN", "program": "dft", "energy_above_hull_meV_per_atom": 4, "magnetic_order": "none"}, "notes_on_the_results": {"notes": ["As cut, the slab has an electric field inside, from a polar cut or from charge that passes between its sides, and it wasn't relaxed. Another termination of this face needn't have one. Such a field tilts a slab's levels, and makes its energy depend on its thickness. So its figures are unreliable, and none is given as a value.", "The remaining notes are on the crystal's structure and ground state.", "Without spin–orbit coupling, a narrow gap in r²SCAN of a compound of Sb, Te, Hg or Tl can be too wide as well as too narrow."], "on_the_method": {"known_error": "None applies, since it gives no value."}}, "run_times": {"this_property": ["The learned potential PET-OMat, first guess at the structure, which DFT may not use (8 atoms): 7 s on 4 vCPUs (Intel Xeon).", "The learned potential PET-OMat, screening and relaxations of candidate slabs, 4 runs (at most 128 atoms): from 80 s (1 face) to 6.0 min (14 faces) on 16 vCPUs, summing to 11 min.", "r²SCAN single point, 26 runs: from 12 s (24 atoms, 25 k-points, cell with vacuum) to 5.1 min (96 atoms, 30 k-points, cell with vacuum) on 16 vCPUs (AMD EPYC), summing to 28 min.", "r²SCAN single point, 3 runs: from 19 s (8 atoms, 225 k-points) to 27 s (24 atoms, 9 k-points, cell with vacuum) on 4 vCPUs (AMD EPYC), summing to 67 s.", "r²SCAN single point (16 atoms, 702 k-points): 94 s on 16 vCPUs (AMD EPYC).", "r²SCAN single point, 2 runs: 13 s (8 atoms, 175 k-points) and 26 s (16 atoms, 108 k-points) on 4 vCPUs.", "r²SCAN relaxation in a fixed cell, 4 runs (cell with vacuum): from 31 s (24 atoms, 16 k-points, 7 steps) to 67 s (64 atoms, 8 k-points, 7 steps) on 16 vCPUs (AMD EPYC), summing to 3.2 min.", "r²SCAN single point with band energies, 2 runs (cell with vacuum): 52 s (40 atoms, 25 k-points, bands at 20 k-points) and 2.0 min (64 atoms, 15 k-points, bands at 22 k-points) on 16 vCPUs (AMD EPYC).", "r²SCAN single point with band energies (8 atoms, 5×5×5 k-mesh, bands at 1 k-point): 10 s on 4 vCPUs (AMD EPYC).", "HSE06 single point with band energies (8 atoms, 5×5×5 k-mesh, bands at 2 k-points): 23 s on 16 vCPUs (AMD EPYC).", "HSE06 single point, 2 runs (cell with vacuum): 48 s (24 atoms, 9 k-points) and 2.3 min (48 atoms, 6 k-points) on 16 vCPUs (AMD EPYC).", "Together these used 13 vCPU-hours.", "These runs were for 7 cuts of its faces together."]}}